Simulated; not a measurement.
{"formula": "Mg3In2Sn3", "space_group": "C2", "property": "electric field gradients and quadrupole couplings", "method": {"name": "r²SCAN", "program": "dft", "known_error": "In our tests on 74 crystals, 83 quadrupole couplings of various elements lay typically 10% from the measured ones, and within 25% four times in five, though small ones can be far off."}, "notes": ["The gradients are for atoms at rest. Vzz is the tensor's principal value of largest size. A coupling is the size of eQVzz/h, for the isotope's tabulated quadrupole moment Q (Stone, IAEA, INDC(NDS)-0833, 2021). A site's number counts its element's sites in the structure's order.", "Spin–orbit coupling is left out, which can move the gradients at and beside In and Sn. In our tests it moved some heavy elements' by next to nothing, and Bi's in Bi₂Se₃ by over half.", "The remaining notes are on the crystal's structure and ground state.", "r²SCAN puts grey tin, the reference for Sn, about 0.1 eV per atom too far below white tin, the metal (against the real difference in Mehl et al., arXiv:2010.07168). So a metal's formation energy can be about 0.1 eV too high for each Sn atom, as our fit to measured intermetallics also finds, with a wide scatter. That changes its energy above the hull only where elemental Sn is a competing phase."], "caution": "Some of these results are doubtful; see the notes after them.", "values": {"sites": {"Mg1": {"Vzz_1e21_V_per_m2": 0.79, "asymmetry": 0.39, "isotope": "25Mg", "quadrupole_coupling_size_MHz": 3.81, "highest_NQR_line_MHz": 1.11}, "Mg2": {"Vzz_1e21_V_per_m2": 0.49, "asymmetry": 0.89, "isotope": "25Mg", "quadrupole_coupling_size_MHz": 2.34, "highest_NQR_line_MHz": 0.629}, "In": {"Vzz_1e21_V_per_m2": -7.11, "asymmetry": 0.48, "Vzz_axis": "at 49° to its shortest bond (to Mg)", "isotope": "115In", "quadrupole_coupling_size_MHz": 133, "highest_NQR_line_MHz": 21.7}, "Sn1": {"Vzz_1e21_V_per_m2": -18.6, "asymmetry": 0.13}, "Sn2": {"Vzz_1e21_V_per_m2": 13.3, "asymmetry": 0.93}}}, "structure": {"cell": {"a": 7.181, "b": 9.631, "c": 5.825, "beta": 96.78}, "sites": [["Mg", "2a", 0, 0, 0], ["Mg", "4c", 0.1726, 0.3009, 0.199], ["In", "4c", 0.2345, 0.1981, 0.7074], ["Sn", "2b", 0, 0.9217, 0.5], ["Sn", "4c", 0.1071, 0.5291, 0.7718]], "relaxed_in": "r²SCAN", "starting_structure": "a calculated one from the Alexandria database"}, "ground_state": {"method": "r²SCAN", "program": "dft", "energy_above_hull_meV_per_atom": 149, "magnetic_order": "none"}, "notes_on_the_results": {"notes": ["By Löwdin's projections, In's p orbital along the axis of Vzz holds 0.89 electrons, and the two across it 0.70 each on average. These counts move charge from anions to cations, so they compare only between sites with like neighbours, and to about 0.03 electron. In our tests an imbalance of under 0.2 electron followed the gradient poorly.", "At Mg1, Mg2, Sn1 and Sn2, a coarser mesh of k-points may change the gradient by up to a quarter, or by 0.04 × 10²¹ V/m² where it is small.", "Where the asymmetry is near 1, Vzz's sign and axis say little.", "The remaining notes are on the crystal's structure and ground state.", "Another structure of this formula, one from Alexandria in space group Immm, lies 52 meV per atom below the crystal."]}, "run_times": {"this_property": ["r²SCAN single point with electric field gradients, 2 runs (8 atoms): 13 s (972 k-points) and 52 s (2,016 k-points) on 16 vCPUs.", "r²SCAN single point (8 atoms, 490 k-points): 27 s on 16 vCPUs (Intel Xeon).", "Together these used 25 vCPU-minutes."]}}